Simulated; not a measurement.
{"formula": "SbAsTeSe2", "space_group": "R3m", "property": "point defect", "of": {"defect": "Sb vacancy"}, "method": {"name": "DD-RSH-CAM supercell at one k-point, with the atoms held where r²SCAN+rVV10 left them after a search in PBEsol, and corrected for its size", "program": "VASP 6.6.1, with our DFT code for the band gap and the permittivities, and pydefect 0.10.1 for the correction"}, "notes": ["At a charge of −1 or above, the vacancy's holes can bond the anions around it in many ways. So further starting structures brought those anions together, or moved one towards the empty site. The most promising new structures, if any, were also relaxed in r²SCAN+rVV10, and count where it finds them clearly lower. A still lower one isn't ruled out.", "A shallow level's depth isn't the hybrid's own, since the model takes its mass and permittivity from the study in r²SCAN.", "The remaining notes are on the crystal's structure and ground state.", "The ground state's two gaps alone don't show whether spin–orbit coupling has inverted the bands.", "Without spin–orbit coupling, a narrow gap in r²SCAN+rVV10 of a compound of Sb, Te, Hg or Tl can be too wide as well as too narrow.", "With spin–orbit coupling a gap in r²SCAN+rVV10 is usually too narrow, unless the bands are inverted, so it needn't be nearer the real one than the gap without."], "caution": "Some of these results are doubtful; see the notes after them.", "structure": {"cell": {"a": 3.994, "c": 29.117}, "sites": [["Sb", "3a", 0, 0, 0], ["As", "3a", 0, 0, 0.2115], ["Te", "3a", 0, 0, 0.8235], ["Se", "3a", 0, 0, 0.3875], ["Se", "3a", 0, 0, 0.6035]], "relaxed_in": "r²SCAN+rVV10", "starting_structure": "a calculated one, made by putting other elements into a structure from the Materials Project or the Crystallography Open Database and relaxing it with the learned potential PET-OMat"}, "values": {"host_band_gap_eV": 0.33, "stable_charges": [0, -1, -2, -3], "transition_levels": [{"charges": "0/-1", "above_valence_band_eV": 0.0, "below_conduction_band_eV": 0.33, "kind": "shallow acceptor"}, {"charges": "-1/-2", "above_valence_band_eV": 0.0, "below_conduction_band_eV": 0.33, "kind": "shallow acceptor"}, {"charges": "-2/-3", "above_valence_band_eV": 0.0, "below_conduction_band_eV": 0.33, "kind": "shallow acceptor"}]}, "ground_state": {"method": "r²SCAN+rVV10", "program": "our DFT code", "energy_above_hull_meV_per_atom": 6, "magnetic_order": "none"}, "notes_on_the_results": {"notes": ["Those differ slightly, which adds to the error of any difference between the runs, and can by itself fail a check.", "Charges from +1 to −3 were calculated, in a supercell of 50 atoms whose images lie 10.6 Å apart. There, at one mean-value k-point, away from Γ, VASP relaxed 24 defect structures with PBEsol, and then, with r²SCAN+rVV10, the best at each charge that the defect held. A relaxation stops, often at its first step in the second functional, once it is predicted to gain under 4 meV more in the first or 8 meV in the second, and that gain is counted. One that runs out of steps may have up to 50 meV left. The size correction (after Kumagai and Oba) uses a static permittivity of 20 to over 200 by axis, from our DFT code's perturbation theory with r²SCAN. That functional gives this crystal a direct gap of only 0.30 eV, so the permittivity is a rough one, from a coarse k-mesh that avoids the points of high symmetry.", "VASP then ran DD-RSH-CAM on two of the defect's structures and on the perfect cell, with the atoms held. Those are the states that were stable in r²SCAN or might become so, and the hybrid hasn't tested any other charge. The valence-band top is the perfect cell's highest level, moved by r²SCAN's step from its k-point to the true top, and the gap of 0.3 eV is DD-RSH-CAM's by our DFT code. These values leave out spin–orbit coupling, which narrows the ground state's gap by 0.13 eV. DD-RSH-CAM's share of exact exchange falls from 100% at short range to 3% at long range, which is the inverse of the crystal's electronic permittivity, and is half way between at 0.4 Å.", "As the Fermi level rises through the gap, the defect's charge goes from 0 to −1, then −2, then −3. (0/−1) is shallow: no deeper state of its hole was found, and a hydrogen-like model with a calculated band mass of 0.25 free-electron masses binds it by under 0.01 eV. (−1/−2) is shallow: no deeper state of its hole was found, and a hydrogen-like model with a calculated band mass of 0.25 free-electron masses binds it by under 0.01 eV. (−2/−3) is shallow: no deeper state of its hole was found, and a hydrogen-like model with a calculated band mass of 0.25 free-electron masses binds it by under 0.01 eV. No positive state was found to be stable in the gap.", "Counting from the valence-band top, the study from r²SCAN+rVV10's energies, in HSE06's gap of 0.5 eV, has (0/−1) shallow, under 0.01 eV from the valence-band top by a hydrogen-like model; (−1/−2) shallow, under 0.01 eV from the valence-band top by a hydrogen-like model; (−2/−3) shallow, under 0.01 eV from the valence-band top by a hydrogen-like model.", "At a charge of −3, its 6 nearest Se (at first 2.79 to 2.95 Å away) move by under 0.05 Å on average.", "In DD-RSH-CAM some of the charge is in a band at a charge of −2, so that state is left out.", "These further numbers aren't settled. A state at a charge of −2 isn't counted, since some of the charge is in a band. If it is counted, then by DD-RSH-CAM's own states, at −2 and −3, (−2/−3) lies 0.27 eV inside the valence band. The energy of so spread a hole depends on the cell. At its one k-point, the perfect crystal's highest filled level lies 0.18 eV below the valence-band top, and the hole gains up to 0.06 eV by exchange with itself."], "on_the_method": {"known_error": "This sort of defect wasn't checked systematically, but donors' levels deeper than 0.1 eV were 0.4 eV from measured ones on average, and anion vacancies' 0.2 eV."}}, "run_times": {"this_property": ["Our DFT code, r²SCAN DFPT permittivity and Born charges with their ground state (5 atoms, 392 k-points, further k-points of its own for the field's response): 62 s on 16 vCPUs (AMD EPYC).", "Our DFT code, RPA@r²SCAN dielectric matrix at one q-point with its ground state (5 atoms, 4 k-points, 1,204 empty bands, 150 eV screening cutoff): 9 s on 16 vCPUs (Intel Xeon).", "Our DFT code, DD-RSH-CAM single point (5 atoms, 121 k-points): 44 s on 16 vCPUs (Intel Xeon).", "Our DFT code, DD-RSH-CAM's screened stand-in single point with band energies, 3 runs (5 atoms, 121 k-points): from 46 s (bands at 3 k-points) to 2.4 min (bands at 7 k-points) on 16 vCPUs, summing to 4.2 min.", "Our DFT code, r²SCAN single point, 2 runs (5 atoms): 6 s (100 k-points) and 8 s (392 k-points) on 4 vCPUs (AMD EPYC).", "Our DFT code, r²SCAN single point with band energies, 3 runs (5 atoms, 200 k-points): from 6 s (bands at 3 k-points) to 18 s (bands at 104 k-points) on 4 vCPUs (AMD EPYC), summing to 32 s.", "Our DFT code, HSE06 single point with band energies (5 atoms, 121 k-points, bands at 6 k-points): 71 s on 16 vCPUs (Intel Xeon).", "Our DFT code, r²SCAN single point with band energies (5 atoms, 169 k-points, bands at 4 k-points): 5 s on 4 vCPUs (AMD EPYC 9R45).", "Our DFT code, r²SCAN DFPT permittivity and Born charges with their ground state (5 atoms, 100 k-points): 3.9 min on 4 vCPUs (AMD EPYC 9R45).", "Our DFT code, r²SCAN DFPT Γ-point phonons with their ground state (5 atoms, 100 k-points): 17 min on 4 vCPUs (Intel Xeon Platinum 8375C).", "pydefect, finite-size charge corrections, 26 runs: 2 to 4 s each on 4 vCPUs, summing to 75 s.", "Its runs, timed or not, include those on the perfect crystal, and the semilocal search for the defect's structures."]}}